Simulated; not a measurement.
{"formula": "C15H13FO2", "space_group": "P-1", "property": "electric field gradients and quadrupole couplings", "method": {"name": "r²SCAN+rVV10", "program": "dft", "known_error": "In our tests on 74 crystals, 83 quadrupole couplings of various elements lay typically 10% from the measured ones, and within 25% four times in five, though small ones can be far off."}, "notes": ["The gradients are for atoms at rest. Vzz is the tensor's principal value of largest size. A coupling is the size of eQVzz/h, for the isotope's tabulated quadrupole moment Q (Stone, IAEA, INDC(NDS)-0833, 2021). A site's number counts its element's sites in the structure's order.", "Our tests had no ²H. Where water or a CH₃, NH₃ or NH₄ group turns, a measured coupling is an average, and can be far smaller.", "The remaining notes are on the crystal's structure and ground state.", "In a crystal of molecules, the gap in r²SCAN+rVV10 was typically 35 to 45% narrower than by G₀W₀ in our tests."], "caution": "Some of these results are doubtful; see the notes after them.", "values": {"sites": {"C1": {"Vzz_1e21_V_per_m2": 3.09, "asymmetry": 0.12}, "C2": {"Vzz_1e21_V_per_m2": 2.87, "asymmetry": 0.16}, "C3": {"Vzz_1e21_V_per_m2": 3.54, "asymmetry": 0.05}, "C4": {"Vzz_1e21_V_per_m2": 2.25, "asymmetry": 0.46}, "C5": {"Vzz_1e21_V_per_m2": 2.83, "asymmetry": 0.46}, "C6": {"Vzz_1e21_V_per_m2": 5.21, "asymmetry": 0.17}, "C7": {"Vzz_1e21_V_per_m2": 2.61, "asymmetry": 0.17}, "C8": {"Vzz_1e21_V_per_m2": 3.19, "asymmetry": 0.02}, "C9": {"Vzz_1e21_V_per_m2": 2.96, "asymmetry": 0.12}, "C10": {"Vzz_1e21_V_per_m2": 3.37, "asymmetry": 0.14}, "C11": {"Vzz_1e21_V_per_m2": 2.96, "asymmetry": 0.18}, "C12": {"Vzz_1e21_V_per_m2": 5.58, "asymmetry": 0.18}, "C13": {"Vzz_1e21_V_per_m2": 2.56, "asymmetry": 0.51}, "C14": {"Vzz_1e21_V_per_m2": 2.9, "asymmetry": 0.08}, "C15": {"Vzz_1e21_V_per_m2": 2.92, "asymmetry": 0.08}, "H1": {"Vzz_1e21_V_per_m2": 2.88, "asymmetry": 0.06, "isotope": "2H", "quadrupole_coupling_size_MHz": 0.199, "highest_NQR_line_MHz": 0.152}, "H2": {"Vzz_1e21_V_per_m2": 2.62, "asymmetry": 0.07, "isotope": "2H", "quadrupole_coupling_size_MHz": 0.181, "highest_NQR_line_MHz": 0.139}, "H3": {"Vzz_1e21_V_per_m2": 2.81, "asymmetry": 0.07, "isotope": "2H", "quadrupole_coupling_size_MHz": 0.195, "highest_NQR_line_MHz": 0.149}, "H4": {"Vzz_1e21_V_per_m2": 2.84, "asymmetry": 0.08, "isotope": "2H", "quadrupole_coupling_size_MHz": 0.196, "highest_NQR_line_MHz": 0.151}, "H5": {"Vzz_1e21_V_per_m2": 2.89, "asymmetry": 0.06, "isotope": "2H", "quadrupole_coupling_size_MHz": 0.199, "highest_NQR_line_MHz": 0.153}, "H6": {"Vzz_1e21_V_per_m2": 2.9, "asymmetry": 0.06, "isotope": "2H", "quadrupole_coupling_size_MHz": 0.201, "highest_NQR_line_MHz": 0.154}, "H7": {"Vzz_1e21_V_per_m2": 2.89, "asymmetry": 0.05, "isotope": "2H", "quadrupole_coupling_size_MHz": 0.2, "highest_NQR_line_MHz": 0.152}, "H8": {"Vzz_1e21_V_per_m2": 2.89, "asymmetry": 0.06, "isotope": "2H", "quadrupole_coupling_size_MHz": 0.2, "highest_NQR_line_MHz": 0.153}, "H9": {"Vzz_1e21_V_per_m2": 2.83, "asymmetry": 0.05, "isotope": "2H", "quadrupole_coupling_size_MHz": 0.195, "highest_NQR_line_MHz": 0.149}, "H10": {"Vzz_1e21_V_per_m2": 2.58, "asymmetry": 0.07, "isotope": "2H", "quadrupole_coupling_size_MHz": 0.178, "highest_NQR_line_MHz": 0.137}, "H11": {"Vzz_1e21_V_per_m2": 3.61, "asymmetry": 0.16, "isotope": "2H", "quadrupole_coupling_size_MHz": 0.249, "highest_NQR_line_MHz": 0.197}, "H12": {"Vzz_1e21_V_per_m2": 2.88, "asymmetry": 0.05, "isotope": "2H", "quadrupole_coupling_size_MHz": 0.199, "highest_NQR_line_MHz": 0.152}, "H13": {"Vzz_1e21_V_per_m2": 2.88, "asymmetry": 0.06, "isotope": "2H", "quadrupole_coupling_size_MHz": 0.199, "highest_NQR_line_MHz": 0.152}, "O1": {"Vzz_1e21_V_per_m2": -16.7, "asymmetry": 0.96, "Vzz_axis": "at 90° to the line to its nearest atom, an H", "isotope": "17O", "quadrupole_coupling_size_MHz": 10.3, "highest_NQR_line_MHz": 2.75}, "O2": {"Vzz_1e21_V_per_m2": -17.2, "asymmetry": 0.19, "Vzz_axis": "at 89° to its shortest bond (to C)", "isotope": "17O", "quadrupole_coupling_size_MHz": 10.7, "highest_NQR_line_MHz": 3.18}, "F": {"Vzz_1e21_V_per_m2": 27.8, "asymmetry": 0.01}}}, "structure": {"cell": {"a": 5.566, "b": 9.446, "c": 10.866, "alpha": 91.41, "beta": 105.07, "gamma": 93.07}, "sites": [["C", "2i", 0.0166, 0.3196, 0.3157], ["C", "2i", 0.059, 0.4526, 0.2707], ["C", "2i", 0.0796, 0.4349, 0.7093], ["C", "2i", 0.164, 0.7006, 0.6168], ["C", "2i", 0.2022, 0.9749, 0.6434], ["C", "2i", 0.2249, 0.8393, 0.5682], ["C", "2i", 0.2289, 0.1132, 0.9266], ["C", "2i", 0.2604, 0.4546, 0.6426], ["C", "2i", 0.2486, 0.2269, 0.013], ["C", "2i", 0.3006, 0.5864, 0.5958], ["C", "2i", 0.3764, 0.6845, 0.0373], ["C", "2i", 0.3917, 0.9707, 0.774], ["C", "2i", 0.4075, 0.0999, 0.8587], ["C", "2i", 0.3979, 0.7968, 0.1253], ["C", "2i", 0.4489, 0.327, 0.033], ["H", "2i", 0.0468, 0.331, 0.7441], ["H", "2i", 0.0157, 0.9757, 0.6591], ["H", "2i", 0.1292, 0.2333, 0.3017], ["H", "2i", 0.0764, 0.0328, 0.9135], ["H", "2i", 0.1116, 0.2348, 0.0674], ["H", "2i", 0.2036, 0.4692, 0.2213], ["H", "2i", 0.2206, 0.6062, 0.022], ["H", "2i", 0.2614, 0.8067, 0.1796], ["H", "2i", 0.3662, 0.3658, 0.627], ["H", "2i", 0.3502, 0.8763, 0.8228], ["H", "2i", 0.3971, 0.0931, 0.5561], ["H", "2i", 0.4399, 0.6044, 0.5435], ["H", "2i", 0.4726, 0.4127, 0.104], ["O", "2i", 0.2398, 0.0971, 0.5797], ["O", "2i", 0.3165, 0.8466, 0.4778], ["F", "2i", 0.3742, 0.0463, 0.2503]], "relaxed_in": "r²SCAN+rVV10", "starting_structure": "a measured one from the Crystallography Open Database"}, "ground_state": {"method": "r²SCAN+rVV10", "program": "dft", "energy_above_hull_meV_per_atom": 204, "magnetic_order": "none"}, "notes_on_the_results": {"notes": ["By Löwdin's projections, O1's p orbital along the axis of Vzz holds 1.91 electrons, and the two across it 1.50 each on average; O2's p orbital along the axis of Vzz holds 1.85 electrons, and the two across it 1.44 each on average. These counts move charge from anions to cations, so they compare only between sites with like neighbours, and to about 0.03 electron. In our tests such counts followed large changes of a gradient, but not always those of about 10%.", "Where the asymmetry is near 1, Vzz's sign and axis say little.", "The remaining notes are on the crystal's structure and ground state.", "Its volume ends 8% smaller than in the measured structure from which it began. The calculation leaves out thermal and zero-point expansion."]}, "run_times": {"this_property": ["r²SCAN+rVV10 single point with electric field gradients (62 atoms, 72 k-points): 22 s on 16 vCPUs (AMD EPYC).", "r²SCAN+rVV10 single point (62 atoms, 72 k-points): 31 s on 16 vCPUs (AMD EPYC).", "Together these used 14 vCPU-minutes."]}}